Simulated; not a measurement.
{"formula": "Ni2SiO4", "space_group": "Pnma", "property": "dielectric response", "method": {"name": "r²SCAN+U (U = 2.4 eV on Ni) finite displacements for the vibrations and the Born charges, by forces and Berry phases, and HSE06 perturbation theory for the electronic permittivity, at 0 K, in its magnetic order and averaged over that order's domains", "program": "dft", "known_error": "In our tests of this method on magnetic insulators in which HSE06 gave a value, most of them with a U, the electronic permittivity was typically 5% from the measured one (12 crystals, whose mean errors reached 10%), and the static one typically 7% (15, many measured at room temperature, whose mean errors reached 21%)."}, "notes": ["Perturbation theory here doesn't take r²SCAN with spin, so the electronic permittivity is HSE06's, on the same structure.", "The indices and the reflectance, at normal incidence, hold well below the gap and above the vibrations, and the polarisability is by Clausius and Mossotti's relation. A single permittivity is a mean over directions, and the single index and the reflectance follow from the mean electronic permittivity. The principal indices are listed lowest first, and the birefringence is their spread.", "Tensors have x along a and y in the plane of a and b, and a Born tensor is that of the atom at its site's listed position, with a row for each direction of the field. An element's sites are numbered in the structure's order.", "The listed frequencies are harmonic, at Γ and transverse, with each degenerate set given once. Stability away from Γ wasn't calculated.", "The remaining notes are on the crystal's structure and ground state.", "In our tests on oxides of divalent Mn or Ni, the gap in r²SCAN with a U was mostly too narrow, by up to 1.8 eV.", "r²SCAN+U can choose the wrong magnetic order, or give one to a crystal that really has none."], "values": {"static_permittivity": 7.17, "electronic_permittivity": 3.52, "ionic_permittivity": 3.65, "refractive_index": 1.88, "principal_refractive_indices": [1.852, 1.869, 1.908], "birefringence": 0.056, "reflectance_below_the_gap": 0.093, "electronic_polarisability_Å3_per_formula_unit": 7.74, "static_permittivity_tensor": [[7.02, 0, 0], [0, 7.09, 0], [0, 0, 7.4]], "electronic_permittivity_tensor": [[3.43, 0, 0], [0, 3.49, 0], [0, 0, 3.64]], "born_charges_e": [{"site": "Ni1", "mean": 1.99, "tensor": [[1.72, -0.35, 0.11], [-0.37, 2.04, -0.23], [0.07, -0.14, 2.2]]}, {"site": "Ni2", "mean": 2.17, "tensor": [[2.42, 0, 0.12], [0, 2.16, 0], [0.03, 0, 1.95]]}, {"site": "Si", "mean": 3.15, "tensor": [[2.75, 0, 0.01], [0, 3.0, 0], [-0.04, 0, 3.69]]}, {"site": "O1", "mean": -1.81, "tensor": [[-2.0, 0, 0.05], [0, -1.66, 0], [0.12, 0, -1.78]]}, {"site": "O2", "mean": -1.86, "tensor": [[-1.5, 0, -0.02], [0, -1.52, 0], [-0.03, 0, -2.57]]}, {"site": "O3", "mean": -1.81, "tensor": [[-1.69, 0.19, 0.05], [0.18, -2.01, 0.03], [-0.04, 0.13, -1.74]]}], "infrared_active_frequencies_cm-1": [121, 159, 173, 198, 199, 203, 210, 219, 229, 255, 280, 310, 314, 333, 340, 366, 367, 381, 393, 404, 465, 470, 472, 483, 505, 512, 558, 574, 822, 824, 856, 866, 922, 953, 959], "permittivity_that_each_adds": [0.0, 0.02, 0.0, 0.01, 0.01, 0.0, 0.01, 0.08, 0.02, 0.0, 0.07, 0.24, 0.59, 0.36, 0.22, 0.03, 0.37, 0.01, 0.03, 0.05, 0.02, 0.0, 0.35, 0.23, 0.06, 0.02, 0.26, 0.0, 0.01, 0.01, 0.16, 0.21, 0.01, 0.2, 0.0], "other_optical_frequencies_cm-1": [98, 137, 145, 160, 181, 184, 186, 195, 219, 223, 255, 271, 276, 293, 299, 300, 304, 310, 313, 346, 348, 361, 362, 368, 376, 419, 420, 425, 442, 463, 473, 518, 552, 560, 563, 586, 603, 821, 827, 843, 849, 873, 882, 892, 953, 962], "highest_polar_longitudinal_frequency_cm-1": 1047}, "measured": ["Measured on Ni2SiO4 (spinel, Fd-3m): highest zone-centre phonon 849 cm⁻¹ (Raman).", "Measured: refractive index 1.987 (orthorhombic, at 589 nm, middle principal value).", "Measured: static permittivity 7.04 (olivine, ceramic, microwave frequency, 95.7% dense, Hakki-Coleman resonator)."], "structure": {"cell": {"a": 10.139, "b": 5.92, "c": 4.735}, "sites": [["Ni", "4a", 0, 0, 0], ["Ni", "4c", 0.2268, 0.25, 0.4928], ["Si", "4c", 0.4058, 0.25, 0.9267], ["O", "4c", 0.055, 0.25, 0.7171], ["O", "4c", 0.4065, 0.25, 0.2683], ["O", "8d", 0.163, 0.5301, 0.2744]], "relaxed_in": "r²SCAN+U (U = 2.4 eV on Ni)", "starting_structure": "a measured one from the Crystallography Open Database"}, "ground_state": {"method": "r²SCAN+U", "program": "dft", "energy_above_hull_meV_per_atom": 0, "magnetic_order": "antiferromagnetic"}, "notes_on_the_results": {"notes": ["Of the 3.65 that the ions add to the mean permittivity, 0.59 comes from the vibration at 314 cm⁻¹ (kinetic energy 52% Ni, 34% O and 15% Si), 0.37 from that at 367 cm⁻¹ (56% Ni, 29% O and 15% Si) and 0.36 from that at 333 cm⁻¹ (49% Ni, 32% O and 20% Si). The lowest vibration that adds 0.1 or more is at 309 cm⁻¹ (69% O and 27% Ni), and adds 0.24. The polar vibrations' mean frequency, weighted by what each adds and taken over inverse squares, is 383 cm⁻¹. That leaves out those under 219 cm⁻¹, which together add only 0.06.", "The lowest optical vibration's kinetic energy is 58% Ni, 29% O and 13% Si, and the highest one's 58% O and 42% Si.", "The structure's symmetry forbids piezoelectricity.", "A comparison in PBEsol, with a U of 6.2 eV on Ni, on the crystal relaxed again, gave no result. One of its runs stopped before its end. That relaxation, and any run in PBEsol with phonons or Berry phases, count in this record's times, but not in its values."]}, "run_times": {"this_property": ["r²SCAN+U finite-difference Γ-point phonons with their ground state (56 atoms, 16 k-points, spin-polarised): 2.6 h on 16 vCPUs (AMD EPYC).", "r²SCAN+U single point with Berry-phase polarisation, 51 runs (56 atoms, 36 k-points, spin-polarised): 4.5 to 11 min each on 16 vCPUs (AMD EPYC), summing to 7.5 h.", "HSE06 single point (56 atoms, 8 k-points, spin-polarised): 21 min on 16 vCPUs (AMD EPYC).", "HSE06 DFPT permittivity and Born charges with their ground state (56 atoms, 8 k-points, spin-polarised): 34 min on 32 vCPUs (AMD EPYC).", "PBEsol+U single point (56 atoms, 16 k-points, spin-polarised): 2.9 min on 4 vCPUs (Intel Xeon).", "PBEsol+U single point (56 atoms, 72 k-points, spin-polarised): 3.6 min on 16 vCPUs (Intel Xeon).", "PBEsol+U relaxation (56 atoms, 16 k-points, spin-polarised, 6 steps): 3.4 min on 16 vCPUs (AMD EPYC).", "PBEsol+U single point with band energies, 2 runs (56 atoms, 72 k-points, spin-polarised): 3.7 min (bands at 55 k-points) and 4.6 min (bands at 31 k-points) on 16 vCPUs.", "PBEsol+U DFPT Γ-point phonons, permittivity and Born charges with their ground state, unfinished (56 atoms, 16 k-points, spin-polarised): 75 min on 16 vCPUs (AMD EPYC).", "Together these used 210 vCPU-hours."]}}